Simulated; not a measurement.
{"material": "amorphous Ga₀.₈Hf₀.₂O₁.₆ on GaN", "family": "amorphous insulators on GaN and silicon carbide", "design": {"channel": "GaN", "host": "Ga", "guest": "Hf", "share": 0.2, "nitrogen": 0}, "what": "one cell of amorphous Ga₀.₈Hf₀.₂O₁.₆", "formula": "Ga36Hf9O72", "method": "Quenched from the melt with the learned potential PET-MAD, which also gave the vibrations, and relaxed with its cell in r²SCAN (our DFT code). The gap with vibrations is from one snapshot, so its difference from the gap at rest is noisy. A gap is at Γ. It passes over one filled level for every 20 anions, and up to as many empty ones that are spread over fewer than ten atoms. The optical permittivity is from r²SCAN in VASP.", "check_against_measurements": {"summary": "Barriers for holes were compared with 18 photoemission values from three groups, mostly of simple oxides on GaN. A change of insulator within one group's values was 0.63 eV off, against 1.03 eV for predicting no change, but among the metal oxides alone it was hardly better than predicting no change. Barriers for electrons failed the same check (1.6 eV off, no better than no change), and oxynitrides, the interface's own dipole and the other properties are unchecked.", "properties": {"barrier for holes": {"bar": "missed, with an error in a change of 0.63 eV, where 0.5 was allowed and predicting no change gives 1.03", "least_change_taken_as_resolved": "0.65 eV"}}, "failed": {"barrier for electrons": "an error in a change of 1.63 eV, against a bar of 0.50 and 1.60 for predicting no change"}}, "known_limit": "Against 12 measured cases on GaN and SiC, ten of this method's conduction edges were within about 0.8 eV, as often high as low. MgO's was about 3 eV too low, and that of an oxide of Al and Ti 1.5 eV too high. So a change in the barrier for electrons between insulators was no better than predicting none.", "caveats": ["By our own rule, a cell is partly crystallised if its cations' strongest Bragg peak is over half a perfect crystal's. Glassy ones have 0.15 to 0.4 of it, and some lie between.", "The hybrid's gaps of these glasses can miss those of real films by about 2 eV either way. Silica's is 9.9 eV against a measured 8.9 (Afanas'ev and Stesmans, 2000), and MgO's barriers on GaN are 2.3 eV for holes and 0.1 for electrons, against a measured 1.2 and 2.8 (Supardan and colleagues, 2019)."], "quench_ps": 14.7, "partly_crystallised": false, "density_g_cm3": 6.16, "optical_permittivity_zz": 3.647, "gap_ev": {"r2scan": 3.143, "hse06": 4.254, "dielectric_dependent_pbe0": 5.233, "dielectric_dependent_pbe0_with_vibrations": 5.027}, "cations": {"Ga": {"anions_around": 4.583, "median_bond_angstrom": 1.89}, "Hf": {"anions_around": 6.556, "median_bond_angstrom": 2.121}}, "largest_force_left_ev_angstrom": 0.025, "structure_from_learned_potential": {"lattice_angstrom": [[11.245, 0.0, 0.0], [0.0, 11.245, 0.0], [0.0, 0.0, 11.245]], "sites_fractional": [["O", 0.422, 0.2311, 0.4451], ["Ga", 0.2751, 0.2033, 0.7244], ["O", 0.6435, 0.6835, 0.6881], ["O", 0.6336, 0.9437, 0.0782], ["Ga", 0.4567, 0.647, 0.2033], ["O", 0.4865, 0.7884, 0.4581], ["Ga", 0.6968, 0.5521, 0.0627], ["O", 0.1016, 0.4657, 0.9798], ["O", 0.9601, 0.1074, 0.1989], ["Ga", 0.249, 0.2565, 0.2381], ["O", 0.3467, 0.9208, 0.3422], ["O", 0.227, 0.0309, 0.5414], ["O", 0.9091, 0.5943, 0.9813], ["O", 0.9394, 0.069, 0.4852], ["O", 0.5321, 0.8268, 0.8339], ["O", 0.2172, 0.6314, 0.8423], ["O", 0.348, 0.7494, 0.9778], ["O", 0.091, 0.9147, 0.2433], ["Ga", 0.5327, 0.1099, 0.7994], ["Ga", 0.7754, 0.5873, 0.6338], ["O", 0.0205, 0.748, 0.8596], ["O", 0.7066, 0.7102, 0.0261], ["O", 0.2573, 0.9353, 0.8403], ["O", 0.1162, 0.6007, 0.6369], ["O", 0.8657, 0.2972, 0.8767], ["Ga", 0.7819, 0.3438, 0.2247], ["Hf", 0.9869, 0.5091, 0.1152], ["O", 0.1072, 0.967, 0.0007], ["Ga", 0.3254, 0.5788, 0.9729], ["Ga", 0.5977, 0.3337, 0.6376], ["O", 0.7297, 0.0736, 0.3838], ["Ga", 0.288, 0.9598, 0.6857], ["O", 0.3595, 0.3764, 0.2616], ["Ga", 0.2386, 0.9777, 0.2286], ["Ga", 0.7308, 0.8266, 0.1418], ["O", 0.6426, 0.015, 0.7079], ["O", 0.3957, 0.0887, 0.692], ["Ga", 0.9826, 0.9755, 0.1061], ["O", 0.1004, 0.271, 0.4939], ["Hf", 0.0359, 0.5588, 0.8336], ["O", 0.5118, 0.0289, 0.4621], ["O", 0.6992, 0.6233, 0.4704], ["O", 0.8713, 0.1125, 0.7169], ["Ga", 0.0746, 0.7511, 0.2566], ["O", 0.8706, 0.2869, 0.3548], ["Ga", 0.3529, 0.08, 0.4435], ["O", 0.7535, 0.219, 0.1191], ["Ga", 0.1956, 0.3153, 0.9714], ["O", 0.2861, 0.1984, 0.8819], ["Ga", 0.4978, 0.3865, 0.9184], ["Ga", 0.8803, 0.1185, 0.3347], ["O", 0.1365, 0.3734, 0.2697], ["O", 0.4936, 0.8016, 0.1821], ["O", 0.4156, 0.6319, 0.6588], ["O", 0.1098, 0.7268, 0.0932], ["Ga", 0.9119, 0.2161, 0.0318], ["Ga", 0.9949, 0.2341, 0.7884], ["O", 0.3302, 0.4139, 0.9565], ["O", 0.4716, 0.0518, 0.9453], ["O", 0.0616, 0.2164, 0.9398], ["O", 0.955, 0.744, 0.3786], ["O", 0.2703, 0.8134, 0.6086], ["Ga", 0.5125, 0.6703, 0.7914], ["Hf", 0.2415, 0.5284, 0.3023], ["O", 0.2819, 0.3446, 0.6502], ["O", 0.5111, 0.4378, 0.5439], ["O", 0.5152, 0.2891, 0.0581], ["Hf", 0.7646, 0.0639, 0.5732], ["O", 0.426, 0.59, 0.3566], ["O", 0.3145, 0.5875, 0.1442], ["Ga", 0.1287, 0.4152, 0.5922], ["Ga", 0.5086, 0.3765, 0.199], ["Ga", 0.3182, 0.7981, 0.4477], ["O", 0.7092, 0.8278, 0.3065], ["O", 0.9437, 0.3428, 0.1308], ["O", 0.5368, 0.086, 0.2403], ["O", 0.5558, 0.5286, 0.1498], ["O", 0.6562, 0.2108, 0.5503], ["O", 0.7196, 0.4323, 0.674], ["Ga", 0.2396, 0.0691, 0.9732], ["Ga", 0.7998, 0.04, 0.8515], ["Ga", 0.7986, 0.7666, 0.4471], ["Hf", 0.548, 0.9219, 0.3248], ["O", 0.8859, 0.0583, 0.9869], ["O", 0.7929, 0.869, 0.8372], ["O", 0.8853, 0.6954, 0.5825], ["Hf", 0.4682, 0.8823, 0.0045], ["O", 0.4788, 0.5596, 0.8995], ["O", 0.6726, 0.134, 0.8991], ["O", 0.2031, 0.7045, 0.3785], ["O", 0.0023, 0.4786, 0.4843], ["O", 0.2442, 0.118, 0.3188], ["O", 0.7425, 0.8832, 0.5583], ["O", 0.8009, 0.505, 0.1818], ["Ga", 0.083, 0.1173, 0.546], ["Ga", 0.8699, 0.758, 0.9423], ["Ga", 0.6733, 0.8497, 0.7213], ["Ga", 0.0153, 0.6415, 0.4988], ["O", 0.8886, 0.8374, 0.0952], ["O", 0.6687, 0.4449, 0.9415], ["O", 0.2283, 0.2019, 0.0915], ["O", 0.0529, 0.3925, 0.7398], ["O", 0.068, 0.5778, 0.2584], ["O", 0.8659, 0.5568, 0.7728], ["O", 0.3192, 0.9657, 0.087], ["Ga", 0.2582, 0.6648, 0.6839], ["Ga", 0.3674, 0.3673, 0.5101], ["O", 0.6255, 0.3215, 0.3007], ["O", 0.2496, 0.4733, 0.474], ["Ga", 0.7822, 0.4229, 0.8284], ["Hf", 0.5272, 0.6193, 0.5044], ["Ga", 0.0158, 0.3536, 0.379], ["Ga", 0.5856, 0.1798, 0.3914], ["Hf", 0.6081, 0.1302, 0.0688], ["Hf", 0.1688, 0.8039, 0.9498], ["O", 0.5228, 0.2869, 0.7794], ["O", 0.1147, 0.147, 0.7049]]}, "structure_after_r2scan": {"lattice_angstrom": [[11.226, -0.129, 0.083], [-0.129, 11.343, 0.008], [0.083, 0.008, 11.156]], "sites_fractional": [["O", 0.4225, 0.2294, 0.4487], ["Ga", 0.2703, 0.195, 0.7189], ["O", 0.6442, 0.6842, 0.6891], ["O", 0.6315, 0.9483, 0.0918], ["Ga", 0.4568, 0.6445, 0.2033], ["O", 0.493, 0.7876, 0.4514], ["Ga", 0.6997, 0.5563, 0.0617], ["O", 0.1003, 0.4737, 0.9783], ["O", 0.9632, 0.1103, 0.195], ["Ga", 0.2491, 0.2537, 0.2399], ["O", 0.348, 0.925, 0.3448], ["O", 0.2247, 0.0369, 0.5488], ["O", 0.9028, 0.5996, 0.98], ["O", 0.9349, 0.0678, 0.4809], ["O", 0.5359, 0.8243, 0.8389], ["O", 0.2192, 0.634, 0.8414], ["O", 0.3479, 0.746, 0.9836], ["O", 0.0895, 0.9126, 0.2423], ["Ga", 0.5313, 0.1077, 0.8001], ["Ga", 0.7731, 0.5875, 0.6342], ["O", 0.0239, 0.7508, 0.8581], ["O", 0.7035, 0.7146, 0.0265], ["O", 0.2664, 0.9265, 0.8385], ["O", 0.1134, 0.606, 0.6381], ["O", 0.8598, 0.2957, 0.8759], ["Ga", 0.7821, 0.3472, 0.2248], ["Hf", 0.9858, 0.5178, 0.1125], ["O", 0.1174, 0.9687, 0.9992], ["Ga", 0.3221, 0.5756, 0.9718], ["Ga", 0.5949, 0.3333, 0.635], ["O", 0.7245, 0.0706, 0.3774], ["Ga", 0.2931, 0.9557, 0.6825], ["O", 0.3604, 0.3744, 0.2676], ["Ga", 0.2377, 0.9777, 0.2333], ["Ga", 0.7329, 0.8299, 0.1413], ["O", 0.6362, 0.0121, 0.7051], ["O", 0.3966, 0.0876, 0.6926], ["Ga", 0.9882, 0.9799, 0.1009], ["O", 0.0931, 0.2695, 0.4947], ["Hf", 0.0364, 0.5614, 0.8309], ["O", 0.5122, 0.0282, 0.4633], ["O", 0.7005, 0.6239, 0.4697], ["O", 0.8639, 0.115, 0.7127], ["Ga", 0.0786, 0.7487, 0.2585], ["O", 0.8666, 0.2845, 0.3547], ["Ga", 0.3532, 0.078, 0.4441], ["O", 0.753, 0.2182, 0.1212], ["Ga", 0.1991, 0.3085, 0.9722], ["O", 0.2833, 0.1944, 0.8775], ["Ga", 0.4978, 0.3877, 0.918], ["Ga", 0.8776, 0.1189, 0.3307], ["O", 0.1379, 0.3683, 0.2712], ["O", 0.4944, 0.7985, 0.1853], ["O", 0.4155, 0.6353, 0.6579], ["O", 0.103, 0.7213, 0.0935], ["Ga", 0.912, 0.2189, 0.0367], ["Ga", 0.993, 0.2404, 0.7904], ["O", 0.3283, 0.4112, 0.9566], ["O", 0.4624, 0.0499, 0.9486], ["O", 0.058, 0.2295, 0.9433], ["O", 0.9577, 0.7391, 0.3789], ["O", 0.2754, 0.8137, 0.6015], ["Ga", 0.5118, 0.6706, 0.792], ["Hf", 0.2401, 0.5244, 0.3028], ["O", 0.2798, 0.3367, 0.6474], ["O", 0.51, 0.4394, 0.5444], ["O", 0.5145, 0.291, 0.0583], ["Hf", 0.7589, 0.0645, 0.5711], ["O", 0.4255, 0.5884, 0.3581], ["O", 0.3147, 0.5815, 0.1438], ["Ga", 0.1283, 0.4105, 0.5905], ["Ga", 0.509, 0.3786, 0.2006], ["Ga", 0.3259, 0.7946, 0.4405], ["O", 0.7147, 0.8293, 0.3073], ["O", 0.9411, 0.3502, 0.1324], ["O", 0.5305, 0.0935, 0.2425], ["O", 0.5563, 0.5292, 0.1495], ["O", 0.6565, 0.2131, 0.5477], ["O", 0.7154, 0.4336, 0.6739], ["Ga", 0.2653, 0.0629, 0.9745], ["Ga", 0.8017, 0.0411, 0.852], ["Ga", 0.8012, 0.7677, 0.4472], ["Hf", 0.5565, 0.9269, 0.3234], ["O", 0.8922, 0.0627, 0.9832], ["O", 0.7953, 0.8719, 0.8349], ["O", 0.884, 0.6978, 0.5844], ["Hf", 0.4705, 0.8767, 0.0099], ["O", 0.4765, 0.5577, 0.8979], ["O", 0.6696, 0.1239, 0.9022], ["O", 0.2091, 0.7034, 0.3707], ["O", 0.0021, 0.4762, 0.4862], ["O", 0.2416, 0.1168, 0.3227], ["O", 0.7432, 0.8836, 0.5573], ["O", 0.7994, 0.5082, 0.1823], ["Ga", 0.0766, 0.1162, 0.5472], ["Ga", 0.8714, 0.762, 0.9387], ["Ga", 0.6744, 0.8505, 0.7212], ["Ga", 0.0119, 0.638, 0.5023], ["O", 0.8891, 0.8444, 0.0886], ["O", 0.668, 0.4485, 0.9412], ["O", 0.2378, 0.1961, 0.0917], ["O", 0.0532, 0.3955, 0.7398], ["O", 0.0687, 0.5723, 0.2607], ["O", 0.8677, 0.554, 0.7694], ["O", 0.3231, 0.9561, 0.0939], ["Ga", 0.2579, 0.6685, 0.6809], ["Ga", 0.3669, 0.367, 0.5072], ["O", 0.6254, 0.3239, 0.3003], ["O", 0.2499, 0.4739, 0.4781], ["Ga", 0.7812, 0.4214, 0.8268], ["Hf", 0.5284, 0.6199, 0.5039], ["Ga", 0.0121, 0.3528, 0.3789], ["Ga", 0.5836, 0.1823, 0.3914], ["Hf", 0.6036, 0.1347, 0.0728], ["Hf", 0.1708, 0.8038, 0.9512], ["O", 0.5255, 0.2846, 0.782], ["O", 0.1053, 0.1484, 0.7071]]}, "run_times": ["r²SCAN and HSE06 on the channel's crystal in our DFT code (4 atoms): 11 s on 16 vCPUs (Intel Xeon).", "melt, quench and vibrations of the glass with PET-MAD, 6 runs (117 atoms): 2,492 to 3,789 s each on 4 vCPUs (AMD EPYC).", "r²SCAN relaxation of the glass in our DFT code, 6 runs (117 atoms): 137 to 521 s each on 16 vCPUs (AMD EPYC, Intel Xeon).", "levels of the glass in our DFT code, once with HSE06 and twice with dielectric-dependent PBE0, 6 runs (117 atoms): 489 to 868 s each on 16 vCPUs (AMD EPYC).", "melt and quench of the insulator on the channel with PET-MAD, 10 runs (294 atoms): 1,114 to 2,622 s each on 16 vCPUs (AMD EPYC).", "r²SCAN relaxation of the stack in our DFT code, 10 runs (384 atoms): 369 to 1,720 s each on 16 vCPUs (AMD EPYC, Intel Xeon)."]}